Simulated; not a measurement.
{"formula": "Zn4Ga3", "space_group": "Immm", "property": "orbital make-up of the electronic states", "method": {"name": "r²SCAN, with Löwdin's projections of the states", "program": "our DFT code", "known_error": "In our tests on 61 crystals, our DFT code and VASP agreed within 0.05 eV on a centre and 1 point on a share nine times in ten, but another choice of orbitals often changes a share by 10 to 60% of itself, and typically moves a centre by 0.1 eV, or by 0.3 for an early metal's d and 0.7 for a metal's p."}, "notes": ["Our DFT code projects the states on free atoms' orbitals, made orthogonal by Löwdin's method, and our own script averages over energy, so counts and shares are approximate.", "A shell's centre is the mean energy of the middle 80% of its filled states, over all its element's atoms, and its marks are the means around their 10% and 90% points. Its count includes its share of the bonds, so a formally empty shell has one too.", "In our tests against measurement (in arXiv:1505.05245 and arXiv:2007.11150), r²SCAN put the d states of Zn and Cd 1.6 to 3.2 eV too high.", "Energies are from the Fermi level, and states are counted down to −17 eV. A shell may have gaps between its marks, so its centre is a mean and needn't be a level. Weight in a distant band can pull a mark far out, and the centre too.", "Densities of states are of both spins, and are converged to about 5%, except beside narrow peaks and in dips. Those at the Fermi level are averaged over about 0.1 eV, so beside a steep edge they take in its tail.", "The rest of the states lies in shells that aren't named, such as most elements' outer s, or in no orbital, as between the atoms. Most metals' empty p shells aren't projected on, so their neighbours' counts and shares take in part of that weight."], "structure": {"cell": {"a": 2.783, "b": 3.95, "c": 19.884}, "sites": [["Zn", "4i", 0, 0, 0.2839], ["Zn", "4i", 0, 0, 0.4273], ["Ga", "2a", 0, 0, 0], ["Ga", "4i", 0, 0, 0.145]], "relaxed_in": "r²SCAN", "starting_structure": "a calculated one from the Alexandria database"}, "values": {"filled_shells": {"Zn 3d": {"electrons_per_atom": 10.0, "centre_eV": -7.9, "lower_mark_eV": -8.4, "upper_mark_eV": -7.5}, "Ga 4s": {"electrons_per_atom": 1.4, "centre_eV": -6.28, "lower_mark_eV": -10.4, "upper_mark_eV": -1.5}, "Ga 4p": {"electrons_per_atom": 2.7, "centre_eV": -4.36, "lower_mark_eV": -9.0, "upper_mark_eV": -0.9}}, "states_at_the_fermi_level_per_eV_per_atom": 0.31, "mean_states_per_eV_per_atom_in_ranges_from_the_fermi_level": {"−1.5 to 0 eV": 0.29, "−0.3 to 0 eV": 0.29, "0 to 0.3 eV": 0.31, "0 to 1.5 eV": 0.31}, "shares_at_the_fermi_level_percent": {"Ga 4p": 44, "Ga 4s": 17, "Zn 3d": 2, "the rest": 37}, "states_at_the_fermi_level_per_eV_per_atom_of_its_element": {"Zn 3d": 0.011, "Ga 4s": 0.12, "Ga 4p": 0.32}}, "ground_state": {"method": "r²SCAN", "program": "our DFT code", "energy_above_hull_meV_per_atom": 90, "magnetic_order": "none"}, "notes_on_the_results": {"notes": ["Within 1.5 eV of the Fermi level the density of states, per eV and atom and averaged over about 0.1 eV, is highest (0.32) at +1.30 eV. Within 1.5 eV of the Fermi level it is lowest (0.28) at −1.20 eV."]}, "run_times": {"this_property": ["Our DFT code, r²SCAN single point with density of states (7 atoms, 13×13×13 k-mesh, 24×24×24 k-mesh for the density of states): 48 s on 16 vCPUs (AMD EPYC)."]}}